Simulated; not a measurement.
{"formula": "Sr2YNi2AlO7", "space_group": "Ima2", "property": "orbital make-up of the electronic states", "method": {"name": "r²SCAN+U (U = 2.4 eV on Ni), with Löwdin's projections of the states", "program": "our DFT code", "known_error": "In our tests on eleven compounds of Cr to Ni, VASP's U, which acts on other orbitals than our DFT code's, gave the d states 1 to 9 points more of the valence edge, in one made the lowest empty state another band's, and moved the d states' centre up by up to 0.4 eV and the anion's p down by up to 0.6 in the five where those were compared, while another choice of orbitals often changes a share by 10 to 60% of itself."}, "notes": ["Our DFT code projects the states on free atoms' orbitals, made orthogonal by Löwdin's method, and our own script averages over energy, so counts and shares are approximate.", "A shell's centre is the mean energy of the middle 80% of its filled states, over all its element's atoms, and its marks are the means around their 10% and 90% points. Its count includes its share of the bonds, so a formally empty shell has one too.", "What a shell has below the lowest energy that is counted, as in the 2s bands of N, O and F, is left out, so its count can be short.", "Energies are from the valence-band top, and states are counted down to −12 eV. A shell may have gaps between its marks, so its centre is a mean and needn't be a level. Weight in a distant band can pull a mark far out, and the centre too.", "The U lowers the filled states of the shell that it acts on and raises the empty ones, so these figures depend on its size.", "The shares of the highest filled and the lowest empty state are means over any states that are degenerate with them. Those within 0.3 eV can differ, since a flatter band nearby can outweigh that state.", "The rest of the states lies in shells that aren't named, such as most elements' outer s, or in no orbital, as between the atoms. Most metals' empty p shells aren't projected on, so their neighbours' counts and shares take in part of that weight.", "The empty d shell of Sr is projected on for the shares, and not for the counts.", "The d shells of Sr and Y are wide enough to take in part of the neighbours' states, so their weight in the filled states can be too high.", "The remaining notes are on the crystal's structure and ground state.", "In our tests on oxides of divalent Mn or Ni, the gap in r²SCAN with a U was mostly too narrow, by up to 1.8 eV.", "r²SCAN+U can choose the wrong magnetic order, or give one to a crystal that really has none."], "values": {"filled_shells": {"Y 4d": {"electrons_per_atom": 1.2, "centre_eV": -3.45, "lower_mark_eV": -5.4, "upper_mark_eV": -1.5}, "Ni 3d": {"electrons_per_atom": 8.2, "centre_eV": -3.4, "lower_mark_eV": -5.7, "upper_mark_eV": -1.2}, "Al 3p": {"electrons_per_atom": 0.7, "centre_eV": -4.56, "lower_mark_eV": -5.9, "upper_mark_eV": -2.6}, "O 2p": {"electrons_per_atom": 5.2, "centre_eV": -3.18, "lower_mark_eV": -5.5, "upper_mark_eV": -1.3}}, "shares_within_0.3_eV_of_the_valence_band_top_percent": {"O 2p": 64, "Ni 3d": 31, "Y 4d": 1, "Sr 4d": 1, "the rest": 3}, "shares_within_0.3_eV_of_the_conduction_band_bottom_percent": {"Ni 3d": 63, "Y 4d": 19, "O 2p": 7, "Sr 4d": 2, "Al 3p": 1, "the rest": 8}, "shares_of_the_highest_filled_state_percent": {"O 2p": 68, "Ni 3d": 28, "Y 4d": 1, "the rest": 2}, "shares_of_the_lowest_empty_state_percent": {"Ni 3d": 62, "Y 4d": 21, "O 2p": 4, "Sr 4d": 3, "Al 3p": 1, "the rest": 10}}, "structure": {"cell": {"a": 21.712, "b": 5.614, "c": 5.481}, "sites": [["Sr", "8c", 0.1515, 0.0161, 0], ["Y", "4a", 0, 0, -0.005], ["Ni", "8c", 0.0836, 0.4993, 0.0022], ["Al", "4b", 0.25, 0.5757, 0.9719], ["O", "4b", 0.25, 0.6656, 0.6601], ["O", "8c", 0.0636, 0.2316, 0.2348], ["O", "8c", 0.0703, 0.7309, 0.2721], ["O", "8c", 0.1785, 0.0578, 0.5218]], "relaxed_in": "r²SCAN+U (U = 2.4 eV on Ni)", "starting_structure": "a calculated one from the Materials Project"}, "ground_state": {"method": "r²SCAN+U", "program": "our DFT code", "energy_above_hull_meV_per_atom": 54, "magnetic_order": "antiferromagnetic"}, "run_times": {"this_property": ["Our DFT code, r²SCAN+U single point with density of states, 2 runs (52 atoms, 75 k-points, 300-point k-mesh for the density of states, spin-polarised): 13 to 15 min each on 16 vCPUs (AMD EPYC).", "Of these, the runs added for the analysis of the shells (methods run: r²SCAN+U) used 3.5 vCPU-hours.", "Of these, the runs added for the analysis of the band edges (methods run: r²SCAN+U) used 4.0 vCPU-hours.", "A calculation may also rest on runs that weren't added for it."]}}